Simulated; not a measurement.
{"formula": "KFeSe2", "space_group": "C2/c", "property": "effective masses", "method": {"name": "r²SCAN+rVV10 without spin–orbit coupling or phonons, as the bare bands' conductivity masses, averaged over each edge's carriers at 300 K", "program": "The DFT code and BoltzTraP2 26.3.1", "known_error": "We have no test on magnets or on bands as narrow as its electrons', whose masses depend strongly on the functional, and whose real carriers often hop as small polarons."}, "notes": ["A carrier's mass is the harmonic mean over directions.", "The distance to the next band is the least at one k-point, among the states within 0.1 eV of the edge.", "The moments are held in their order, which a real crystal may have lost at 300 K. Another order, even of nearly the same energy, can halve or double a heavy mass.", "Coordinates of k are in the reciprocal axes of the conventional cell.", "The remaining notes are on the crystal's structure and ground state.", "Without a U, the gap in r²SCAN+rVV10 of a compound with moments on an open d shell can be several times too narrow.", "r²SCAN+rVV10 can choose the wrong magnetic order, or give one to a crystal that really has none."], "caution": "Some of these results are doubtful; see the notes after them.", "structure": {"cell": {"a": 7.244, "b": 11.594, "c": 5.636, "beta": 113.94}, "sites": [["K", "4e", 0, 0.1382, 0.25], ["Fe", "4e", 0, 0.5037, 0.25], ["Se", "8f", 0.2027, 0.3855, 0.1116]], "relaxed_in": "r²SCAN+rVV10", "starting_structure": "a calculated one from the Materials Project"}, "values": {"electron_mass_mₑ": 4.5, "electron_masses_by_direction_mₑ": {"at 3° from c": 2.2, "at 3° from the normal to the bc plane": 8.4, "along b": 9.2}, "electron_density_of_states_mass_mₑ": 4.3, "effective_density_of_conduction_states_at_300_K_per_cm3": 2.3e+20, "conduction_bottom_at": "zone-boundary point k = (0, 1, 0)", "distance_to_the_next_conduction_band_of_its_spin_eV": 0.02, "hole_mass_mₑ": 1.1, "hole_masses_by_direction_mₑ": {"at 13° from c": 0.65, "along b": 1.1, "at 13° from the normal to the bc plane": 5.0}, "hole_density_of_states_mass_mₑ": 1.9, "effective_density_of_valence_states_at_300_K_per_cm3": 6.7e+19, "valence_top_at": "near k = (0.07, 0, −0.48)", "distance_to_the_next_valence_band_of_its_spin_eV": 0.29}, "ground_state": {"method": "r²SCAN+rVV10", "program": "dft", "energy_above_hull_meV_per_atom": 0, "magnetic_order": "antiferromagnetic"}, "notes_on_the_results": {"notes": ["HSE06 puts the conduction bottom at zone-boundary point k = (0.5, 0.5, 0), so the electrons' masses may differ from these.", "HSE06 puts the valence top at zone-boundary point k = (0, 0, 0.5), so the holes' masses may differ from these.", "The gap of these bands, 1.05 eV, is well under HSE06's, 1.98, but HSE06 can overstate the gaps of such compounds, so either may be the nearer."]}, "run_times": {"this_property": ["r²SCAN+rVV10 single point with band energies, 6 runs (8 atoms, 200 k-points, spin-polarised): from 14 s (bands at 1 k-point) to 48 s (bands at 294 k-points) on 16 vCPUs (AMD EPYC), summing to 3.5 min.", "BoltzTraP2, band interpolation and Boltzmann transport (8 atoms, 12 bands, 585 irreducible k-points): 16 s on 4 vCPUs (Intel Xeon).", "Together these used 57 vCPU-minutes."]}}